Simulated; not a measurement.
{"formula": "S", "space_group": "R-3", "property": "sound speeds, the Debye temperature, and rough estimates of the thermal conductivity", "method": {"name": "Christoffel's equation for sound, starting from the crystal as relaxed in LAK", "program": "VASP 6.6.1", "run_in": "LAK", "by_quantity": ["Debye temperature, longitudinal speed of sound, transverse speed of sound: LAK, from the elastic constants"], "in_general": "The elastic constants, from strained cells in the ground state's own method, give the speeds and the Debye temperature. Cahill's model gives the conductivity of a glass, and Slack's formula a rough one for the crystal, with no scattering calculated and the anharmonicity guessed from Poisson's ratio. In our test on 51 measured crystals, with r²SCAN's elastic constants, Slack's was typically off by a factor of 2.6, either way. The ground state's own program gives the stresses. Our own scripts fit the elastic constants to them, and apply the published formulas."}, "caution": "Some of these results are doubtful; see the notes after them.", "structure": {"cell": {"a": 10.938, "c": 4.362}, "sites": [["S", "18f", 0.0427, 0.1881, 0.1004]], "relaxed_in": "LAK", "starting_structure": "a measured one from the Crystallography Open Database"}, "values": {"longitudinal_sound_speed_of_a_polycrystal_in_km/s": 3.24, "shear_sound_speed_of_a_polycrystal_in_km/s": 1.82, "Debye_mean_of_the_sound_speeds_in_km/s": 1.94, "highest_sound_speed_in_any_direction_in_km/s": 3.93, "lowest_sound_speed_in_any_direction_in_km/s": 1.31, "acoustic_impedance_of_a_polycrystal_in_MRayl": 6.9, "Debye_temperature_from_the_elastic_constants_in_K": 197, "least_lattice_thermal_conductivity_at_300_K_by_Cahill's_model_in_W/(m_K)": 0.43, "lattice_thermal_conductivity_at_300_K_by_Slack's_formula_in_W/(m_K)": 0.9}, "notes_on_the_results": {"notes": ["Sound, from the elastic constants by VASP's LAK: in a polycrystal 3.24 km/s lengthwise and 1.82 in shear, from a bulk modulus of 13.0 GPa, a shear modulus of 7.0 GPa and a density of 2.12 g/cm³. Its acoustic impedance is 6.9 MRayl.", "The three waves' speeds in km/s are 3.81, 2.44 and 1.42 along a; 2.74, 1.64 and 1.64 along c. Over all directions they range from 1.31 to 3.93.", "Debye temperature: 197 K, from a mean speed of 1.94 km/s, which is over the single crystal's directions and weights the slowest waves most.", "Cahill's model gives 0.43 W/(m K) at 300 K for the conductivity that its lattice would have as a glass, which is roughly the least that it could have.", "Slack's formula gives 0.89 W/(m K) at 300 K, for 6 atoms in the primitive cell and a Grüneisen parameter of 1.60, which is only guessed from Poisson's ratio, 0.27. No scattering of phonons was calculated.", "Its strongest bonds join up in one direction at most, so the forces between its chains, molecules, ions or lone atoms set most of its speeds. Vibrations, which are left out, would soften those forces. Cahill's model counts every atom, and so can be too high for a crystal of stiff molecules. LAK has no long-range dispersion forces, so any speed that rests on contacts between neutral layers, chains or molecules is unsure."], "on_the_method": {"caveats": ["Its strongest bonds join up in one direction at most, so the forces between its chains, molecules, ions or lone atoms set most of its speeds. Vibrations, which are left out, would soften those forces. Cahill's model counts every atom, and so can be too high for a crystal of stiff molecules. LAK has no long-range dispersion forces, so any speed that rests on contacts between neutral layers, chains or molecules is unsure."]}}, "run_times": {"this_calculation": ["The learned potential PET-OMat, finite-difference Hessian to precondition DFT's relaxation, 5 runs (6 atoms): 11 to 12 s each on 4 vCPUs (Intel Xeon), summing to 58 s.", "VASP, LAK relaxation in a fixed cell for the elastic constants, 5 runs (6 atoms, 135 k-points): from 42 s (2 steps) to 3.1 min (5 steps) on 16 vCPUs, summing to 8.9 min.", "Together these used 2.4 vCPU-hours."]}}